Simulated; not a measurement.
{"material": "amorphous Si₉₂Zr₈ oxynitride with 17% N", "nominal_atomic_percent": {"N": 11.02, "O": 53.81, "Si": 32.36, "Zr": 2.81}, "how_its_cells_were_made": "The learned potential PET-MAD-S 1.6 cooled 6 melts of about 100 atoms (starting temperature 4100 to 4500 K) at 89 to 99 K/ps, with its pressure corrected to DFT's, to 45% of their starting temperature, and then to 300 K in a few ps. VASP, in r²SCAN+rVV10 without spin, then relaxed each glass's atoms and volume at 0 K. Springs kept the hot anions from pairing. So fast a quench leaves more disorder than a real glass has, and the composition may really crystallise or unmix.", "cell": "Number 6 of 6. One cell's values scatter about the glass's.", "atoms_in_the_cell": {"N": 10, "O": 53, "Si": 31, "Zr": 3}, "structure": {"method": "A learned potential's quench, last relaxed in r²SCAN+rVV10 by our DFT code.", "cubic_cell_side_angstrom": 10.786, "positions_angstrom": {"N": [[7.39, 8.79, 0.94], [1.21, 0.04, 0.84], [8.98, 2.86, 8.31], [6.75, 7.03, 9.95], [0.16, 6.07, 1.02], [3.35, 1.06, 10.67], [3.95, 1.31, 2.79], [3.08, 9.1, 7.24], [9.15, 10.63, 1.91], [4.69, 2.57, 8.64]], "O": [[4.13, 7.16, 8.89], [1.74, 8.4, 5.13], [10.18, 2.51, 6.19], [3.81, 6.86, 5.91], [10.52, 2.06, 1.55], [5.72, 0.86, 6.61], [10.2, 5.1, 5.36], [7.49, 9.57, 6.35], [5.72, 8.67, 8.32], [8.93, 7.49, 5.7], [1.96, 7.73, 2.64], [5.98, 6.2, 7.24], [2.32, 0.92, 8.13], [9.09, 8.57, 8.6], [5.47, 5.48, 4.55], [3.92, 9.75, 1.37], [1.4, 3.26, 4.58], [6.03, 6.62, 2.09], [10.57, 8.54, 1.53], [3.65, 9.61, 3.82], [0.75, 2.32, 9.92], [8.25, 3.39, 4.97], [6.87, 3.75, 9.84], [6.76, 4.13, 2.81], [8.08, 8.98, 3.73], [3.0, 9.21, 9.91], [7.96, 6.02, 3.97], [4.59, 10.69, 8.71], [8.3, 1.1, 6.44], [1.04, 4.06, 7.05], [6.22, 7.82, 5.16], [2.13, 0.48, 5.64], [0.54, 9.93, 7.45], [6.77, 3.21, 6.92], [6.17, 10.38, 2.72], [0.32, 5.67, 9.09], [2.35, 6.51, 10.61], [0.54, 8.2, 9.71], [7.28, 0.06, 8.65], [4.19, 2.74, 5.9], [2.2, 2.76, 1.38], [4.7, 5.03, 10.14], [4.91, 2.94, 0.67], [9.4, 4.3, 2.61], [10.44, 6.89, 3.58], [0.93, 10.06, 3.31], [8.13, 2.03, 2.73], [10.15, 10.77, 9.42], [2.78, 4.97, 8.52], [1.49, 6.75, 7.06], [9.31, 4.2, 10.69], [8.32, 6.22, 1.21], [8.35, 1.83, 0.06]], "Si": [[3.44, 5.87, 9.65], [2.79, 10.28, 0.32], [0.28, 3.75, 5.65], [5.79, 7.02, 8.63], [7.7, 8.47, 5.22], [5.38, 6.57, 5.74], [10.51, 9.3, 8.81], [4.07, 9.14, 8.64], [7.14, 0.18, 7.05], [8.37, 3.16, 9.86], [2.56, 7.75, 6.35], [7.68, 9.71, 2.33], [2.12, 9.0, 3.69], [6.51, 5.64, 3.31], [4.54, 10.47, 2.71], [2.05, 10.46, 7.04], [8.38, 2.73, 6.55], [5.38, 2.42, 6.99], [1.06, 1.8, 0.64], [3.72, 1.21, 9.04], [3.69, 2.07, 1.26], [1.35, 5.38, 7.89], [7.04, 7.11, 0.85], [0.02, 10.09, 1.91], [8.15, 3.49, 3.37], [0.74, 6.67, 10.3], [5.3, 3.52, 9.99], [9.39, 6.32, 4.66], [0.43, 7.25, 2.24], [9.01, 1.48, 1.5], [9.5, 5.13, 1.19]], "Zr": [[7.5, 9.14, 9.62], [2.92, 1.97, 4.61], [10.61, 1.63, 8.33]]}}, "density": {"method": "The volume that VASP's r²SCAN+rVV10 gave after the learned potential's quench.", "known_error": "It was 4% from the measured density (root mean square) in 45 oxide glasses and dense films.", "g_per_cm3": 2.82}, "thermal_conductivity": {"method": "Calculated by the harmonic theory of Allen and Feldman, in r²SCAN+rVV10 without spin, by our plane-wave PAW DFT code. That relaxed the cell's atoms again at its volume, to 0.003 eV/Å, and found its force constants by perturbation theory, at 500 eV and Γ. They were interpolated to 4×4×4 wavevectors, with the long-ranged forces of the Born charges. A mode's diffusivity sums its couplings to the others by the heat flux, and we gave that sum's delta function a Gaussian's standard deviation of 1.6 meV, which is four spacings of the lower half of the modes. The modes have Bose–Einstein statistics, and the structure is frozen at every temperature. Anharmonicity, the long free paths of sound waves, any electrons' heat and a film's interfaces are left out.", "known_error": "It usually reads low, and it failed its check on films. For about 55 bulk oxide glasses at room temperature, it gave a median 0.8 of the measured value, and 0.65 to 1.1 for eight in ten. About a quarter of those were measured as diffusivities, which we multiplied by our own heat capacities. For 19 oxide and nitride films the median was 0.8 too, but that range was 0.5 to 1.6, and it predicted the changes between one laboratory's films no better than assuming none. In–Zn and In–Ga–Zn oxides read 0.45 to 0.75, and no oxide of Hf or Zr could be checked. Other temperatures are nearly unchecked, and the cold values can be much lower still, as Si₃N₄'s was at 100 K.", "at_300_k_w_per_m_k": 0.909, "along_x_y_and_z_at_300_k_w_per_m_k": [0.951, 0.814, 0.962], "by_temperature_w_per_m_k": {"100 K": 0.414, "150 K": 0.599, "200 K": 0.733, "250 K": 0.832, "300 K": 0.909, "400 K": 1.02, "500 K": 1.08, "600 K": 1.13}}, "dielectric_response": {"method": "Perturbation theory in r²SCAN+rVV10 by our DFT code, on a shifted 2×2×2 mesh, with the ions' part from the harmonic modes at Γ. One soft mode can dominate that part in a cell.", "known_error": "These weren't themselves checked against measurements. In 356 oxide cells both constants were a median 2% above those of a method in VASP, whose static constant erred by about 25% against measured oxides. That one was 1.6 to 1.8 times too high for five of nine films with much La or Zr, and only 0.4 to 0.6 of the four highest measured constants, those of Nb₂O₅, SrTa₂O₆, LaLuO₃ and a bismuth borate.", "electronic_dielectric_constant": 2.73, "static_dielectric_constant": 5.89, "mean_born_charges_e": {"N": -2.09, "O": -1.77, "Si": 3.3, "Zr": 4.06}}, "run_times": ["r²SCAN+rVV10 relaxation, perturbation theory with a field and Allen–Feldman sums in our DFT code (97 atoms): 399 s on 16 vCPUs (AMD EPYC)."]}